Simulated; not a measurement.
{"reaction": "VBr3 → VBr2 + Br", "what": "Loss of Br from vanadium tribromide as a radical, in the gas", "about": "Each species is calculated as one uncharged molecule in vacuum, in its lowest form found, whatever its form in a real solid, liquid or vapour. Molecules are chosen to fill series, and some have never been made.", "series": ["Loss of Br from MBr3 as a radical, in the gas", "Loss of X from VX3 as a radical, in the gas", "Loss of Br from VBrₙ as a radical, in the gas"], "method": {"program": "The DFT code, in Gaussian basis sets, with all electrons and scalar relativity (X2C).", "structures": "Shapes, conformers and spins were searched with the learned potential OrbMol-v2. The lowest few of each spin were then relaxed in PBE0-D3(BJ), which also gave the harmonic vibrations. That used x2c-TZVPPall on C and H, and the energies' basis on other atoms.", "energies": "Single points on those structures, each with a search for lower electronic states, in x2c-TZVPPall (quadruple zeta from K on) with added diffuse functions, and with no counterpoise correction. Open shells are unrestricted, and so is a singlet where that lowers it. Each species has the spin that is lowest in ωB97M-V, which is the main method. ωB97M(2) is a double hybrid. Its second-order term can fail badly for a partly filled d shell, above all in the first row.", "CCSD(T)": "On restricted Hartree–Fock orbitals, in x2c-TZVPPall, plus MP2's change on going to x2c-QZVPPall with added diffuse functions. Hf to Hg instead have cc-pwCVTZ-PP and cc-pwCVQZ-PP, with core potentials. The valence is correlated, with any shells just under it, and the rest is frozen. It isn't extrapolated to a complete basis. Where CCSD(T)'s reference wasn't Hartree–Fock's lowest determinant, both runs of MP2 kept that reference, by maximum overlap. ", "thermal_terms": "An ideal gas at 1 bar, of rigid rotors with PBE0-D3(BJ)'s unscaled harmonic vibrations. The entropy of modes under about 100 cm⁻¹ is damped by Grimme's formula. Only one conformer counts, so entropies and free energies of floppy molecules are rough. All the methods share these terms, and the spin–orbit shift.", "charges_and_bond_orders": "Intrinsic charges and spin populations come from the DFT code's own form of intrinsic atomic orbitals, and bond orders are Wiberg–Mayer indices in similar orbitals.", "spin_orbit_coupling": "Only degenerate radicals' first-order lowering is counted, from their PBE0 orbitals, or for a free atom from the DFT code's built-in PBE atom."}, "check_against_measurements": "On 30 measured transition metals' bond enthalpies (nearly all to F, Cl or methyl, and none of them to Zr or Hf), ωB97M-V is off by a mean of 18 kJ/mol (4.8%), and passes the marks that were set beforehand. Its changes between like molecules are 23% off, and 47 of the 49 clear ones have the right sign. The other methods' mean errors are PBE0-D3(BJ) 3.7%, r²SCAN-D4 6.2%, ωB97M(2) 5.3%, CCSD(T) 3.8% on 25. CCSD(T)'s leaves out 1 case with a free Cu atom or opposed spins, withheld by a rule made after this check showed that such values can be far off.", "check_of_the_search": "Of 139 random reactions that were searched again, with 2.5 times the effort and other random starts, 0 of 263 species and 2 of 32 saddles came out over 4 kJ/mol lower. The largest fall in a barrier was 41 kJ/mol (13%). The reaction enthalpies moved by a mean of 0.1 kJ/mol (0.04%). That leaves out 1 whose repeat hadn't ended.", "doubts": ["Some of these results are doubtful; see the notes after them."], "products_less_reactants": {"enthalpy_at_298_K_kJ_per_mol": {"ωB97M-V": 255.2, "PBE0-D3(BJ)": 276.3, "r²SCAN-D4": 304.0, "ωB97M(2)": 283.6, "CCSD(T)": 278.0}, "agreement": "The 5 values agree on its sign. They span 49 kJ/mol, or 19% of ωB97M-V's.", "its_parts_kJ_per_mol": {"ωB97M-V electronic energy": 271.1, "spin–orbit shift": -14.6, "PBE0-D3(BJ) zero-point energy": -3.1, "heating to 298 K": 1.8}, "PBE0-D3(BJ)_entropy_at_298_K_J_per_mol_K": 117, "ωB97M-V_Gibbs_energy_at_1_bar_kJ_per_mol": {"298 K": 220, "500 K": 196, "700 K": 172}, "D3(BJ)_dispersion's_part_of_PBE0's_value_kJ_per_mol": 8.0}, "the_broken_bond_in_PBE0-D3(BJ)": {"ligand": "Br", "distances_Å": {"V–Br": 2.301}, "bond_order": 0.97, "relaxed_force_constant_N_per_m": 204, "ligand's_intrinsic_charge_e": -0.38, "ligand's_Bader_charge_e": -0.52, "electronic_energy_to_part_the_unrelaxed_fragments_kJ_per_mol": 313, "their_relaxation_afterwards_kJ_per_mol": {"the rest": -21, "the ligand": 0}}, "ceilings_on_the_rate": {"method": "A rough ceiling, as no path was searched: the equilibrium constant, times the rate at which the two products would rejoin if every collision of hard spheres 5 Å across did so, and at most kT/h. A barrier to rejoining, a change of spin or the need to line up makes the real rate lower, perhaps by powers of ten. It's the forward rate alone, in the high-pressure limit, so a small molecule at a reactor's pressure can be far slower, and a surface far faster. The rates aren't checked against measurements, and an error of 10 kJ/mol changes one 8-fold at 300 °C. The methods share their entropies, whose error can be tenfold too, and isn't in the spread.", "200 °C": {"log10_of_the_rate_per_s": {"ωB97M-V": -12.3, "PBE0-D3(BJ)": -14.6, "r²SCAN-D4": -17.7, "ωB97M(2)": -15.4, "CCSD(T)": -14.8}, "spread_across_methods_in_powers_of_ten": 5.4, "in_ωB97M-V": {"set_by": "the products' parting", "ΔH_kJ_per_mol": 255, "log10_of_the_prefactor_of_exp(−ΔH/RT)_per_s": 15.9}}, "300 °C": {"log10_of_the_rate_per_s": {"ωB97M-V": -7.4, "PBE0-D3(BJ)": -9.3, "r²SCAN-D4": -11.8, "ωB97M(2)": -10.0, "CCSD(T)": -9.5}, "spread_across_methods_in_powers_of_ten": 4.4, "in_ωB97M-V": {"set_by": "the products' parting", "ΔH_kJ_per_mol": 255, "log10_of_the_prefactor_of_exp(−ΔH/RT)_per_s": 15.9}}, "400 °C": {"log10_of_the_rate_per_s": {"ωB97M-V": -4.0, "PBE0-D3(BJ)": -5.6, "r²SCAN-D4": -7.7, "ωB97M(2)": -6.2, "CCSD(T)": -5.7}, "spread_across_methods_in_powers_of_ten": 3.8, "in_ωB97M-V": {"set_by": "the products' parting", "ΔH_kJ_per_mol": 255, "log10_of_the_prefactor_of_exp(−ΔH/RT)_per_s": 15.9}}}, "species": [{"species": "VBr3", "name": "vanadium tribromide", "formula": "Br3V", "spin": "triplet", "⟨S²⟩_in_ωB97M-V": 2.025, "spins_tried": ["singlet", "triplet"], "electronic_energies_of_other_low_spins_over_this_one_kJ_per_mol": {"broken-symmetry singlet (a mixture of spins, with ⟨S²⟩ = 0.94 in ωB97M-V)": {"ωB97M-V": 39.7, "PBE0-D3(BJ)": 39.0, "r²SCAN-D4": 35.6, "ωB97M(2)": 37.1}}, "starts_relaxed": {"by the learned potential": 22, "by DFT, until clearly higher": 10}, "in_PBE0-D3(BJ)": {"bonds_to_the_centre": [{"ligand": "Br", "count": 2, "distances_Å": {"V–Br": 2.301}, "bond_order": 0.97, "relaxed_force_constant_N_per_m": 204, "ligand's_intrinsic_charge_e": -0.38}, {"ligand": "Br", "count": 1, "distances_Å": {"V–Br": 2.289}, "bond_order": 1.02, "relaxed_force_constant_N_per_m": 218, "ligand's_intrinsic_charge_e": -0.35}], "angles_degrees": {"Br–V–Br": [114, 123]}, "centre's_charge_e": {"intrinsic": 1.1, "Bader": 1.56}, "centre's_intrinsic_spin_population": 2.17, "dipole_moment_D": 0.62, "highest_filled_level_eV": -7.67, "orbital_gap_eV": 3.67, "zero_point_energy_kJ_per_mol": 7.1, "entropy_at_298_K_J_per_mol_K": 371, "strongest_harmonic_infrared_bands_[cm⁻¹,km/mol]": [[358, 181], [408, 102]], "atoms_Å": "V 0.000 0.000 0.000; Br 1.140 -1.255 -1.556; Br 0.099 2.271 -0.355; Br -1.137 -0.933 1.754"}}, {"species": "VBr2", "name": "vanadium dibromide", "formula": "Br2V", "spin": "quartet", "⟨S²⟩_in_ωB97M-V": 3.761, "spins_tried": ["doublet", "quartet"], "electronic_energies_of_other_low_spins_over_this_one_kJ_per_mol": {"broken-symmetry doublet (a mixture of spins, with ⟨S²⟩ = 1.67 in ωB97M-V)": {"ωB97M-V": 78.1, "PBE0-D3(BJ)": 79.9, "r²SCAN-D4": 78.8, "ωB97M(2)": 80.4}}, "starts_relaxed": {"by the learned potential": 14, "by DFT, until clearly higher": 6}, "in_PBE0-D3(BJ)": {"bonds_to_the_centre": [{"ligand": "Br", "count": 2, "distances_Å": {"V–Br": 2.338}, "bond_order": 0.84, "relaxed_force_constant_N_per_m": 189, "ligand's_intrinsic_charge_e": -0.5}], "angles_degrees": {"Br–V–Br": [180]}, "centre's_charge_e": {"intrinsic": 1.0, "Bader": 1.27}, "centre's_intrinsic_spin_population": 3.14, "dipole_moment_D": 0.0, "highest_filled_level_eV": -7.47, "orbital_gap_eV": 4.24, "zero_point_energy_kJ_per_mol": 4.0, "entropy_at_298_K_J_per_mol_K": 313, "strongest_harmonic_infrared_bands_[cm⁻¹,km/mol]": [[398, 152]], "atoms_Å": "V 0.000 0.000 0.000; Br -1.961 0.496 1.173; Br 1.960 -0.498 -1.174"}}, {"species": "Br", "name": "bromine atom", "formula": "Br", "smiles": "[Br]", "spin": "doublet", "⟨S²⟩_in_ωB97M-V": 0.752}], "notes_on_the_results": {"doubts": ["The DFT code warned of VBr3 in ωB97M-V (unstable start), so that method's value is less sure.", "The DFT code warned of VBr3 in ωB97M(2) (unstable start), so that method's value is less sure.", "The DFT code warned of VBr3 in r²SCAN-D4 (unstable start), so that method's value is less sure.", "The DFT code warned of VBr3 in CCSD(T) (reference not lowest), so that method's value is less sure.", "The DFT code warned of VBr2 in CCSD(T) (reference not lowest), so that method's value is less sure."]}, "run_times": ["search over shapes, conformers and spins, with the learned potential OrbMol-v2, 2 runs (3 to 4 atoms): 16 to 25 s each on 4 vCPUs (AMD EPYC).", "PBE0-D3(BJ) relaxations and vibrations, in the DFT code, 3 runs (1 to 4 atoms): 7 to 7,665 s each on 4 vCPUs (AMD EPYC, Intel Xeon).", "single points in four functionals, with PBE0's charges and bond orders, in the DFT code, 5 runs (1 to 4 atoms): 12 to 521 s each on 4 vCPUs (AMD EPYC, Intel Xeon).", "CCSD(T) in a triple-zeta basis, and MP2 in a quadruple-zeta one, in the DFT code, 2 runs (4 atoms): 451 to 883 s each on 16 vCPUs (AMD EPYC, Intel Xeon).", "CCSD(T) in a triple-zeta basis, and MP2 in a quadruple-zeta one, in the DFT code, 2 runs (3 atoms): 200 to 238 s each on 8 vCPUs (AMD EPYC, Intel Xeon).", "CCSD(T) in a triple-zeta basis, and MP2 in a quadruple-zeta one, in the DFT code (1 atoms): 4 s on 4 vCPUs (AMD EPYC).", "PBE0-D3(BJ) single points of the two unrelaxed fragments, in the DFT code (3 atoms): 35 s on 4 vCPUs (AMD EPYC)."]}